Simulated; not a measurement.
{"series": "Ions by the loss of OMe from Si(OMe)ₙ, in the gas", "what_changes": "the number of OMe ligands, n", "about": "These values are gathered from the members' own records, and the series may have further members that aren't given here. A pair of members is compared in the methods that have both. The methods disagree on it if two put it in opposite orders, each by more than any stated margin, and it's otherwise too close to tell if one is within that margin. Signs are counted likewise. A percentage is null where the mean size is within the margin. Agreement between methods doesn't show that they're right.", "quantities": [{"quantity": "the threshold at 0 K of dissociative attachment, with the electron on what is lost, in eV", "methods_and_checks": ["A threshold is the least energy that an electron has to bring for the parts at rest, with no barrier or resonance calculated, and a negative one means that the step gives out energy. Single points in PySCF, in a triple-zeta basis with diffuse functions (quadruple zeta for CCSD(T)), on ωB97X-D3(BJ) structures, with a shared spin–orbit shift and, unless the value is vertical, zero-point energy. A member may never have been made. Each ion has the lowest form that any start reached. Other isomers weren't searched for, and may lie lower. Thresholds of attachment aren't checked against measurements."], "members": [{"member": "e⁻ + Si(OMe) → Si + OCH3⁻", "ωB97M-V": 3.08, "PBE0-D3(BJ)": 3.0, "r²SCAN-D4": 2.98, "B2GP-PLYP-D3(BJ)": 3.04, "CCSD(T)": 3.0}, {"member": "e⁻ + Si(OMe)2 → Si(OMe) + OCH3⁻", "ωB97M-V": 3.34, "PBE0-D3(BJ)": 3.16, "r²SCAN-D4": 3.14, "B2GP-PLYP-D3(BJ)": 3.27, "CCSD(T)": 3.29}, {"member": "e⁻ + Si(OMe)3 → Si(OMe)2 + OCH3⁻", "ωB97M-V": 1.14, "PBE0-D3(BJ)": 1.39, "r²SCAN-D4": 1.5, "B2GP-PLYP-D3(BJ)": 1.34, "CCSD(T)": 1.29}, {"member": "e⁻ + Si(OMe)4 → Si(OMe)3 + OCH3⁻", "ωB97M-V": 3.89, "PBE0-D3(BJ)": 3.64, "r²SCAN-D4": 3.57, "B2GP-PLYP-D3(BJ)": 3.81, "CCSD(T)": 3.88}], "agreement": {"margin": 0.05, "all methods": {"on_each_member's_sign": {"agree": 4, "disagree": 0}, "on_each_pair's_order": {"agree": 6, "disagree": 0}}, "PBE0-D3(BJ) against ωB97M-V": {"on_each_member's_sign": {"agree": 4, "disagree": 0}, "on_each_pair's_order": {"agree": 6, "disagree": 0}, "mean_difference": -0.065, "mean_absolute_difference_as_percent_of_the_mean_size": 6.6, "mean_absolute_difference_in_changes_between_members_as_percent_of_their_mean_size": 18.8}, "r²SCAN-D4 against ωB97M-V": {"on_each_member's_sign": {"agree": 4, "disagree": 0}, "on_each_pair's_order": {"agree": 6, "disagree": 0}, "mean_difference": -0.065, "mean_absolute_difference_as_percent_of_the_mean_size": 8.6, "mean_absolute_difference_in_changes_between_members_as_percent_of_their_mean_size": 25.1}, "B2GP-PLYP-D3(BJ) against ωB97M-V": {"on_each_member's_sign": {"agree": 4, "disagree": 0}, "on_each_pair's_order": {"agree": 6, "disagree": 0}, "mean_difference": 0.0025, "mean_absolute_difference_as_percent_of_the_mean_size": 3.4, "mean_absolute_difference_in_changes_between_members_as_percent_of_their_mean_size": 10.2}, "CCSD(T) against ωB97M-V": {"on_each_member's_sign": {"agree": 4, "disagree": 0}, "on_each_pair's_order": {"agree": 6, "disagree": 0}, "mean_difference": 0.0025, "mean_absolute_difference_as_percent_of_the_mean_size": 2.5, "mean_absolute_difference_in_changes_between_members_as_percent_of_their_mean_size": 8.6}}}, {"quantity": "the threshold at 0 K of dissociative ionisation, in eV", "methods_and_checks": ["A threshold is the least energy that an electron has to bring for the parts at rest, with no barrier or resonance calculated, and a negative one means that the step gives out energy. Single points in PySCF, in a triple-zeta basis with diffuse functions (quadruple zeta for CCSD(T)), on ωB97X-D3(BJ) structures, with a shared spin–orbit shift and, unless the value is vertical, zero-point energy. A member may never have been made. Each ion has the lowest form that any start reached. Other isomers weren't searched for, and may lie lower. The check that follows covers only the members that are marked as within it. On 16 measured thresholds of dissociative ionisation (of halomethanes, three hydrides and three carbonyls), ωB97M-V is off by a mean of 0.25 eV (2.1%), which passes the limit of 3% that was set beforehand, as do its trends."], "members": [{"member": "e⁻ + Si(OMe) → Si⁺ + OCH3 + 2 e⁻", "ωB97M-V": 12.44, "PBE0-D3(BJ)": 12.57, "r²SCAN-D4": 12.66, "B2GP-PLYP-D3(BJ)": 12.54, "CCSD(T)": 12.66}, {"member": "e⁻ + Si(OMe)2 → Si(OMe)⁺ + OCH3 + 2 e⁻", "ωB97M-V": 10.83, "PBE0-D3(BJ)": 10.89, "r²SCAN-D4": 10.9, "B2GP-PLYP-D3(BJ)": 10.92, "CCSD(T)": 11.04}, {"member": "e⁻ + Si(OMe)3 → Si(OMe)2⁺ + OCH3 + 2 e⁻", "ωB97M-V": 11.2, "PBE0-D3(BJ)": 11.18, "r²SCAN-D4": 11.16, "B2GP-PLYP-D3(BJ)": 11.27, "CCSD(T)": 11.43}, {"member": "e⁻ + Si(OMe)4 → Si(OMe)3⁺ + OCH3 + 2 e⁻", "ωB97M-V": 11.3, "PBE0-D3(BJ)": 11.18, "r²SCAN-D4": 11.17, "B2GP-PLYP-D3(BJ)": 11.29, "CCSD(T)": 11.45}], "agreement": {"margin": 0.05, "all methods": {"on_each_member's_sign": {"agree": 4, "disagree": 0}, "on_each_pair's_order": {"agree": 5, "disagree": 0, "too_close_to_tell": 1}}, "PBE0-D3(BJ) against ωB97M-V": {"on_each_member's_sign": {"agree": 4, "disagree": 0}, "on_each_pair's_order": {"agree": 5, "disagree": 0, "too_close_to_tell": 1}, "mean_difference": 0.0125, "mean_absolute_difference_as_percent_of_the_mean_size": 0.7, "mean_absolute_difference_in_changes_between_members_as_percent_of_their_mean_size": 16.8}, "r²SCAN-D4 against ωB97M-V": {"on_each_member's_sign": {"agree": 4, "disagree": 0}, "on_each_pair's_order": {"agree": 5, "disagree": 0, "too_close_to_tell": 1}, "mean_difference": 0.03, "mean_absolute_difference_as_percent_of_the_mean_size": 1.0, "mean_absolute_difference_in_changes_between_members_as_percent_of_their_mean_size": 23.5}, "B2GP-PLYP-D3(BJ) against ωB97M-V": {"on_each_member's_sign": {"agree": 4, "disagree": 0}, "on_each_pair's_order": {"agree": 5, "disagree": 0, "too_close_to_tell": 1}, "mean_difference": 0.0625, "mean_absolute_difference_as_percent_of_the_mean_size": 0.6, "mean_absolute_difference_in_changes_between_members_as_percent_of_their_mean_size": 7.1}, "CCSD(T) against ωB97M-V": {"on_each_member's_sign": {"agree": 4, "disagree": 0}, "on_each_pair's_order": {"agree": 5, "disagree": 0, "too_close_to_tell": 1}, "mean_difference": 0.202, "mean_absolute_difference_as_percent_of_the_mean_size": 1.8, "mean_absolute_difference_in_changes_between_members_as_percent_of_their_mean_size": 5.1}}}, {"quantity": "the threshold at 0 K of dissociative attachment, with the electron on what remains, in eV", "methods_and_checks": ["A threshold is the least energy that an electron has to bring for the parts at rest, with no barrier or resonance calculated, and a negative one means that the step gives out energy. Single points in PySCF, in a triple-zeta basis with diffuse functions (quadruple zeta for CCSD(T)), on ωB97X-D3(BJ) structures, with a shared spin–orbit shift and, unless the value is vertical, zero-point energy. A member may never have been made. Each ion has the lowest form that any start reached. Other isomers weren't searched for, and may lie lower. Thresholds of attachment aren't checked against measurements."], "members": [{"member": "e⁻ + Si(OMe) → Si⁻ + OCH3", "ωB97M-V": 3.26, "PBE0-D3(BJ)": 2.93, "r²SCAN-D4": 2.84, "B2GP-PLYP-D3(BJ)": 3.29, "CCSD(T)": 3.14}, {"member": "e⁻ + Si(OMe)2 → Si(OMe)⁻ + OCH3", "ωB97M-V": 4.44, "PBE0-D3(BJ)": 3.97, "r²SCAN-D4": 3.89, "B2GP-PLYP-D3(BJ)": 4.39, "CCSD(T)": 4.37}, {"member": "e⁻ + Si(OMe)4 → Si(OMe)3⁻ + OCH3", "ωB97M-V": 3.82, "PBE0-D3(BJ)": 3.71, "r²SCAN-D4": 3.73, "B2GP-PLYP-D3(BJ)": 4.02, "CCSD(T)": 3.99}], "agreement": {"margin": 0.05, "all methods": {"on_each_member's_sign": {"agree": 3, "disagree": 0}, "on_each_pair's_order": {"agree": 3, "disagree": 0}}, "PBE0-D3(BJ) against ωB97M-V": {"on_each_member's_sign": {"agree": 3, "disagree": 0}, "on_each_pair's_order": {"agree": 3, "disagree": 0}, "mean_difference": -0.303, "mean_absolute_difference_as_percent_of_the_mean_size": 7.9, "mean_absolute_difference_in_changes_between_members_as_percent_of_their_mean_size": 30.5}, "r²SCAN-D4 against ωB97M-V": {"on_each_member's_sign": {"agree": 3, "disagree": 0}, "on_each_pair's_order": {"agree": 3, "disagree": 0}, "mean_difference": -0.353, "mean_absolute_difference_as_percent_of_the_mean_size": 9.2, "mean_absolute_difference_in_changes_between_members_as_percent_of_their_mean_size": 39.0}, "B2GP-PLYP-D3(BJ) against ωB97M-V": {"on_each_member's_sign": {"agree": 3, "disagree": 0}, "on_each_pair's_order": {"agree": 3, "disagree": 0}, "mean_difference": 0.06, "mean_absolute_difference_as_percent_of_the_mean_size": 2.4, "mean_absolute_difference_in_changes_between_members_as_percent_of_their_mean_size": 21.2}, "CCSD(T) against ωB97M-V": {"on_each_member's_sign": {"agree": 3, "disagree": 0}, "on_each_pair's_order": {"agree": 3, "disagree": 0}, "mean_difference": -0.00667, "mean_absolute_difference_as_percent_of_the_mean_size": 3.1, "mean_absolute_difference_in_changes_between_members_as_percent_of_their_mean_size": 24.6}}}]}